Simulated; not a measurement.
{"formula": "Li3LaSe3", "space_group": "R-3", "property": "electric field gradients and quadrupole couplings", "method": {"name": "r²SCAN", "program": "dft", "known_error": "In our tests on 74 crystals, 83 quadrupole couplings of various elements lay typically 10% from the measured ones, and within 25% four times in five, though small ones can be far off."}, "notes": ["The gradients are for atoms at rest. Vzz is the tensor's principal value of largest size. A coupling is the size of eQVzz/h, for the isotope's tabulated quadrupole moment Q (Stone, IAEA, INDC(NDS)-0833, 2021).", "The remaining notes are on the crystal's structure and ground state.", "The gap in r²SCAN is typically 20 to 30% too narrow, by our tests."], "structure": {"cell": {"a": 7.471, "c": 20.974}, "sites": [["Li", "18f", 0.0087, 0.3111, 0.1234], ["La", "6c", 0, 0, 0.3337], ["Se", "18f", 0.0034, 0.3592, 0.9139]], "relaxed_in": "r²SCAN", "starting_structure": "a calculated one from the Alexandria database"}, "values": {"sites": {"Li": {"Vzz_1e21_V_per_m2": -0.029, "asymmetry": 0.17, "isotope": "7Li", "quadrupole_coupling_size_MHz": 0.028, "highest_NQR_line_MHz": 0.014}, "La": {"Vzz_1e21_V_per_m2": -2.76, "asymmetry": 0.0, "Vzz_axis": "along c", "isotope": "139La", "quadrupole_coupling_size_MHz": 13.7, "highest_NQR_line_MHz": 2.94}, "Se": {"Vzz_1e21_V_per_m2": 3.16, "asymmetry": 0.29}}}, "ground_state": {"method": "r²SCAN", "program": "dft", "energy_above_hull_meV_per_atom": 26, "magnetic_order": "none"}, "run_times": {"this_property": ["r²SCAN single point with electric field gradients (14 atoms, 5×5×5 k-mesh): 24 s on 4 vCPUs (Intel Xeon)."]}}